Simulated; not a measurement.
{"formula": "HgIn4As4Se", "space_group": "R3m", "property": "doping limits", "method": {"name": "r²SCAN+rVV10 supercells of the charged native defects, at one k-point, corrected for their size, and set against HSE06's band edges", "program": "VASP 6.6.1, with our DFT code for the band edges and the permittivity, and pydefect 0.10.1 for the correction", "known_error": "Where two crystals' limits differed by 0.75 eV or more, the one with the lower value had reached the higher measured carrier density in 26 of 26 p-type pairs, mostly against three oxides, and 36 of 47 n-type ones, and in wide gaps the limits can be too hopeful by 0.7 eV or more."}, "notes": ["A limit is the Fermi level at which the first of these native defects costs nothing, and says nothing of whether a dopant dissolves or is shallow."], "caution": "The crystal's structure or ground state is in some doubt; see the notes after the results.", "structure": {"cell": {"a": 4.304, "c": 52.931}, "sites": [["Hg", "3a", 0, 0, 0], ["In", "3a", 0, 0, 0.1972], ["In", "3a", 0, 0, 0.3978], ["In", "3a", 0, 0, 0.5965], ["In", "3a", 0, 0, 0.7975], ["As", "3a", 0, 0, 0.0483], ["As", "3a", 0, 0, 0.2471], ["As", "3a", 0, 0, 0.4477], ["As", "3a", 0, 0, 0.8474], ["Se", "3a", 0, 0, 0.6458]], "relaxed_in": "r²SCAN+rVV10", "starting_structure": "a calculated one, made by putting other elements into a structure from the Materials Project or the Crystallography Open Database and relaxing it with the learned potential PET-OMat"}, "values": {"host_band_gap_eV": 0.3, "p_type_limit_above_valence_band_eV": 0.7, "n_type_limit_below_conduction_band_eV": -0.66, "growth_for_these_limits": "the only one that competing phases leave"}, "ground_state": {"method": "r²SCAN+rVV10", "program": "our DFT code", "energy_above_hull_meV_per_atom": 10, "magnetic_order": "none"}, "notes_on_the_results": {"notes": ["The limits are from vacancies of Hg, In, As and Se; interstitial Hg, In, As and Se; the antisites Se on As, Se on Hg, Se on In, As on Hg, As on In, Hg on Se, Hg on As, In on Se, In on Hg, As on Se, Hg on In and In on As. Of the sites of In and As, only three each were calculated. Net charges are in brackets, with any spin. With its electrons paired, each is taken at its usual charges, or, if it has none, at growing charges of both signs, up to one that is too great for it, and beyond 4 only as far as its ions' full charges lead. Unpaired electrons are tried where one of those states has a level for them. A listed state needn't be the defect's stable one anywhere in the gap, and at a high charge may include carriers that the host traps beside it. The supercell has 70 atoms, and its images lie 11.4 Å apart. There, at one mean-value k-point, away from Γ, VASP relaxed 159 defect structures with PBEsol, and then, with r²SCAN+rVV10, each defect's best at each charge that it held. A relaxation stops, often at its first step in the second functional, once it is predicted to gain under 4 meV more in the first or 8 meV in the second, and that gain is counted. One that runs out of steps may have up to 50 meV left. The size correction (after Kumagai and Oba) uses a static permittivity of 14.5 to 15.3 by axis, from our DFT code's perturbation theory with r²SCAN. That functional gives this crystal next to no gap, so the permittivity is a rough one, from a coarse k-mesh that avoids the points of high symmetry.", "Aligned by the mean electrostatic potential, HSE06's valence-band top lies 0.15 eV below r²SCAN+rVV10's, and its conduction-band bottom 0.14 eV above r²SCAN+rVV10's, whose gap is 0.01 eV with the supercell's settings. Since its bands meet or nearly do, r²SCAN+rVV10's edges needn't be the same states as HSE06's, so whatever rests on them is rough. Spin–orbit coupling is left out, and may narrow that gap by up to a few tenths of an eV. The chemical potentials are bounded by the crystal's competing phases, calculated in our DFT code with r²SCAN+rVV10 at 0 K. Any lower form of its own formula is ignored. These energies put the crystal 10 meV per atom above its competing phases of other formulas, which is within the functional's error, so it is taken as level with them, which narrows the chemical potentials' range or fixes them.", "p-type limit: 0.70 eV, counted from the valence-band top into the gap. With the Fermi level there, In on Hg (+) costs nothing. This is with chemical potentials, counted from the elements at 0 K, of 0.00 eV for Hg, −0.72 eV for In, 0.00 eV for As and −0.65 eV for Se, in equilibrium with elemental As, elemental Hg, solid InAs from the Materials Project and solid HgIn₃AsSe₄ (structure by analogy).", "In that growth, with the Fermi level at the valence-band top, the formation energies, in the order in which the donors would pin it, are −0.70 eV for In on Hg (+), −0.51 eV for Se on As (+), 0.29 eV for Hg on Se (2+), 0.36 eV for As on In (2+), 1.10 eV for Hg on As (3+), 0.90 eV for the Se vacancy (2+), 1.44 eV for In on Se (3+), 1.49 eV for interstitial In (3+), 1.74 eV for the As vacancy (3+), 1.75 eV for interstitial As (3+), 1.17 eV for interstitial Hg (2+), 1.29 eV for Hg on As (2+, spin 1/2), 0.69 eV for As on In (+, spin 1/2), 1.56 eV for interstitial As (2+, spin 1/2), 1.74 eV for In on Se (2+, spin 1/2), 0.93 eV for Hg on Se (+, spin 1/2), 0.93 eV for As on Hg (+), 1.87 eV for interstitial In (2+, spin 1/2), 2.05 eV for the As vacancy (2+, spin 1/2), 2.11 eV for Se on In (2+, spin 1/2), 2.56 eV for Se on Hg (2+), 1.49 eV for the As vacancy (+), 1.53 eV for interstitial As (+), 1.65 eV for Hg on As (+), 1.75 eV for interstitial Hg (+, spin 1/2), 2.04 eV for In on Se (+), 2.05 eV for Se on In (+), 2.13 eV for interstitial In (+) and 2.35 eV for Se on Hg (+, spin 1/2). Where a defect costs more at a greater charge, by these energies it never takes that charge with the Fermi level in the gap. In on Hg (+) has 1 As at 2.62 Å and 3 Se at 2.63 Å, where Hg had 1 As at 2.56 Å and 3 Se at 2.72 Å.", "n-type limit: −0.66 eV, counted from the conduction-band bottom into the gap, and so inside the band. Only with the Fermi level there would As on Se (−) cost nothing. This is in the same growth. The limit depends on how stable solid HgIn₃AsSe₄ really is, for which only a predicted structure was used.", "In that growth, with the Fermi level at the conduction-band bottom, the formation energies, in the order in which the acceptors would pin it, are 0.66 eV for As on Se (−), 0.70 eV for Hg on In (−), 1.70 eV for the Hg vacancy (2−), 2.86 eV for the In vacancy (3−), 2.49 eV for the Se vacancy (2−), 2.70 eV for the In vacancy (2−, spin 1/2), 4.24 eV for the As vacancy (3−), 6.13 eV for Hg on Se (4−), 4.94 eV for Hg on Se (3−, spin 1/2), 3.32 eV for Hg on Se (2−), 5.02 eV for In on Se (3−), 5.12 eV for Hg on As (3−), 3.46 eV for the As vacancy (2−, spin 1/2), 1.90 eV for the Hg vacancy (−, spin 1/2), 5.82 eV for interstitial As (3−), 3.97 eV for In on As (2−), 3.97 eV for Hg on As (2−, spin 1/2), 4.03 eV for interstitial Se (2−), 2.05 eV for the Se vacancy (−, spin 1/2), 4.13 eV for In on Se (2−, spin 1/2), 2.30 eV for the As vacancy (−), 2.55 eV for Hg on Se (−, spin 1/2), 2.67 eV for interstitial As (−), 2.92 eV for In on Se (−), 2.93 eV for Hg on As (−), 3.38 eV for In on As (−, spin 1/2) and 3.49 eV for interstitial Se (−, spin 1/2). Where a defect costs more at a greater charge, by these energies it never takes that charge with the Fermi level in the gap. As on Se (−) has 1 In at 2.56 Å and 3 Hg at 2.57 Å, where Se had 1 In at 2.60 Å and 3 Hg at 2.72 Å.", "Se on Hg (4+), Se on Hg (3+), Se on In (3+), As on Hg (3+), As on Hg (2+), Hg on Se (4+), Hg on Se (3+), Hg on As (5+), Hg on As (4+), In on Se (5+) and In on Se (4+) are left out, since each doesn't hold that charge here, and takes electrons from the valence band or from distant atoms. Interstitial As (2−) and In on Hg (−) are left out, since each doesn't hold that charge here, and gives electrons to the conduction band or to distant atoms. Whether a defect holds a charge was tested only in PBEsol or r²SCAN, so a state that is left out might be held with the Fermi level between r²SCAN's band edge and HSE06's. The n-type limit lies beyond r²SCAN's own band edge, so such a state could pin the Fermi level sooner. A hole or an electron in a wide orbital that is made of a band's own states is taken to move with that band's edge from r²SCAN to HSE06. The formation energies above include that change, which is 0.14 eV for the As vacancy (2−, spin 1/2), 0.15 eV for the Hg vacancy (−, spin 1/2), 0.15 eV for the In vacancy (2−, spin 1/2), 0.28 eV for Hg on Se (4−), 0.14 eV for Hg on Se (−, spin 1/2), 0.14 eV for Hg on Se (3−, spin 1/2) and 0.14 eV for In on Se (2−, spin 1/2).", "The remaining notes are on the crystal's structure and ground state.", "The ground state's bands, in r²SCAN+rVV10, touch or overlap only slightly, and that functional can close a real gap."]}, "run_times": {"this_property": ["Our DFT code, r²SCAN single point, 2 runs (10 atoms): 14 s (49 k-points) and 35 s (361 k-points) on 4 vCPUs (AMD EPYC).", "Our DFT code, r²SCAN single point with band energies, 2 runs (10 atoms, 196 k-points): 16 s (bands at 88 k-points) and 42 s (bands at 280 k-points) on 16 vCPUs (AMD EPYC).", "Our DFT code, r²SCAN single point with band energies (10 atoms, 196 k-points, bands at 3 k-points): 23 s on 4 vCPUs (AMD EPYC).", "Our DFT code, HSE06 single point (10 atoms, 64 k-points): 71 s on 16 vCPUs (AMD EPYC).", "Our DFT code, HSE06 single point with band energies, 2 runs (10 atoms, 64 k-points, bands at 3 k-points): 86 s to 1.9 min each on 16 vCPUs (AMD EPYC).", "Our DFT code, r²SCAN single point with band energies (10 atoms, 100 k-points, bands at 4 k-points): 10 s on 4 vCPUs (AMD EPYC).", "Our DFT code, r²SCAN DFPT permittivity and Born charges with their ground state (10 atoms, 25 k-points): 10 min on 4 vCPUs (Intel Xeon Platinum 8488C).", "Our DFT code, r²SCAN DFPT Γ-point phonons with their ground state (10 atoms, 25 k-points): 34 min on 4 vCPUs (AMD EPYC).", "pydefect, finite-size charge corrections, 216 runs: 2 to 5 s each on 4 vCPUs, summing to 9.8 min.", "Its runs, timed or not, include those on the perfect crystal, and any on an element, but not those behind its hull of competing phases."]}}